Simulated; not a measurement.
{"formula": "Ag3AmF7", "space_group": "Cm", "property": "relaxed structure and formation energy", "method": {"name": "r²SCAN", "program": "dft", "known_error": "On compounds of Pa to Cm in our tests, with or without rVV10, it missed over 50 measured formation enthalpies by 0.07 to 0.08 eV per atom and 147 volumes by 2.2% on average."}, "notes": ["DFT took every step of the relaxation. No distortion of lower symmetry was looked for, except any that an order of spins or orbitals brings, so the crystal may be unstable against one.", "The values with spin–orbit coupling rest on a further run, with no atom moved and the spins started along c. All the others leave it out. With Pa to Cm we haven't tested the coupling's effect on the formation energy against measurement, and it can differ much between functionals and between programs.", "The hull is built from a list of measured and predicted phases of these elements, in the same method. Most of those were relaxed by a learned potential and then loosely by DFT, which in a few left the potential's cell as it was.", "In our tests the cohesive energies of 22 transition metals missed by 0.4 eV per atom on average, and a compound carries its elements' errors in proportion.", "In our tests the cohesive energies of Th to Cm missed by up to 1 eV per atom.", "The density takes Am's mass number as 243.", "A label such as Ag1 counts that element's sites, in the structure's order.", "The formation energy is relative to fcc Ag, distorted double hcp Am (antiferromagnetic in r²SCAN, unlike the real metal) and F₂ molecules.", "Our list of phases has no other structure of this formula, so none was compared.", "Nearly all the compounds of Am from which the hull is built are copies of like elements' compounds, so a missing competing phase is likelier than usual.", "A partly filled 5f shell has several states in r²SCAN, and a calculation can end in one that is up to 0.1 eV per atom above the lowest, with another gap and another ranking of the magnetic orders. In our tests against measurement, r²SCAN bound trivalent americium too weakly, by about 0.8 eV for each Am atom, and tetravalent by 0.4. So it can make americium divalent where it really isn't.", "The moments on americium are the spins alone, without the orbital moment. In trivalent americium, the usual kind, the orbital moment cancels the spin, so americium may really have no moment.", "Americium has no stable isotope, so this crystal is radioactive.", "r²SCAN can choose the wrong magnetic order, or give one to a crystal that really has none."], "caution": "Some of these results are doubtful; see the notes after them.", "values": {"formation_energy_eV_per_atom": -2.236, "energy_above_hull_meV_per_atom": 20, "cohesive_energy_eV_per_atom": 3.79, "band_gap_eV": 0.32, "gap_is_direct": true, "least_direct_gap_eV": 0.32, "density_g_per_cm3": 6.55, "volume_Å3_per_atom": 16.13, "magnetic_order": "ferromagnetic", "kind_of_order_is_decided_in_this_method": false, "net_moment_μB_per_formula_unit": 5.0, "formation_energy_with_spin_orbit_eV_per_atom": -2.27, "band_gap_with_spin_orbit_eV": 0.34, "dimensions_of_bonding": 3, "is_polar": true, "nearest_neighbours_Å": {"Am–F": 2.17, "Ag–F": 2.31}, "neighbours": {"Ag1 and Ag2": "7 F at 2.31 to 2.78 Å", "Am": "7 F at 2.17 to 2.32 Å", "F1": "1 Am at 2.22 Å and 3 Ag (1 at 2.31 and 2 at 2.78 Å)", "F2, F3 and F5": "1 Am at 2.19 to 2.32 Å and 3 Ag at 2.38 to 2.55 Å", "F4": "1 Am at 2.17 Å and 3 Ag (1 at 2.41, 1 at 2.69 and 1 at 2.71 Å)"}, "shortest_distances_of_other_pairs_Å": {"Ag–Ag": 3.64, "Ag–Am": 3.84}, "lowest_mixture_of_other_formulas": [{"formula": "Ag3F4", "space_group": "I-42d", "share_of_atoms": 0.636, "formation_energy_eV_per_atom": -1.241, "structure_is_by_analogy": true}, {"formula": "AmF3", "space_group": "P6_3cm", "share_of_atoms": 0.364, "formation_energy_eV_per_atom": -4.032, "structure_is_by_analogy": true}], "energy_above_that_mixture_meV_per_atom": 20}, "structure": {"cell": {"a": 8.243, "b": 7.765, "c": 6.885, "beta": 126.35}, "sites": [["Ag", "2a", 0, 0, 0], ["Ag", "4b", 0.0199, 0.2346, 0.515], ["Am", "2a", 0.5269, 0, 0.9907], ["F", "2a", 0.2171, 0, 0.8924], ["F", "2a", 0.6322, 0, 0.746], ["F", "2a", 0.8758, 0, 0.238], ["F", "4b", 0.1145, 0.2958, 0.2509], ["F", "4b", 0.3946, 0.2237, 0.7513]], "relaxed_in": "r²SCAN", "before_relaxation": {"source": "a guess, made by putting other elements into another crystal's structure, with its cell estimated from like compounds, by learned potentials and a fit to DFT's volumes", "left_out_as_compressed": true, "compared_with": "the relaxed cell, which is over 3% larger"}}, "notes_on_the_results": {"notes": ["Through its 7 F, each Ag shares edges with 6 Ag and 3 Am, and corners with 2 Ag and 1 Am. Through its 7 F, Am shares edges with 9 Ag, and corners with 3 Ag.", "The relaxed crystal is itself among the listed phases, one built by analogy with a form of CeAg₃F₇.", "The magnetic order is undecided, since the lowest states are too close to rank with confidence.", "The band gap is direct, at a point near k = (0, 0.53, 0). Both edges of the gap belong to the majority spin. The conduction bands are as low at a point near k = (0, 0.67, 0), to within 0.01 eV. r²SCAN puts the filled 5f levels of americium too high and the empty ones too low, so the real gap may be much wider than r²SCAN's, as it was by 1.5 to 2 eV in our tests of three dioxides. Here k is in the reciprocal axes of the conventional cell.", "Spin–orbit coupling changes the gap by at most a third, and on average narrows the direct gaps by under a third of the least one, so the bands are taken not to be inverted by it."]}, "run_times": {"relaxation_and_ground_state": ["r²SCAN single point, 7 runs (11 atoms, spin-polarised): from 60 s (72 k-points, light settings) to 90 s (60 k-points) on 4 vCPUs (Intel Xeon), summing to 8.2 min.", "r²SCAN single point, 9 runs (spin-polarised): from 28 s (22 atoms, 45 k-points, light settings) to 2.4 min (22 atoms, 120 k-points) on 16 vCPUs, summing to 8.5 min.", "r²SCAN relaxation (11 atoms, 120 k-points, spin-polarised, 9 steps): 2.8 min on 16 vCPUs (Intel Xeon).", "r²SCAN single point with band energies, 2 runs (11 atoms, 240 k-points, spin-polarised): 62 s (bands at 24 k-points) and 84 s (bands at 188 k-points) on 16 vCPUs (Intel Xeon).", "r²SCAN single point with band energies (11 atoms, 75 k-points, bands at 19 k-points, spin-polarised): 2.1 min on 4 vCPUs (Intel Xeon).", "r²SCAN+SOC single point with band energies, 2 runs (11 atoms, 75 k-points): 2.4 min (bands at 19 k-points) and 7.7 min (with a search for the band edges over many further k-points) on 16 vCPUs (Intel Xeon).", "Together these used 7.0 vCPU-hours."]}}